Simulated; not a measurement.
{"formula": "NaPd3O4", "space_group": "Pm-3n", "property": "plasma frequency and Fermi velocity", "method": {"name": "r²SCAN", "program": "The DFT code and BoltzTraP2 26.3.1", "known_error": "In our tests on 28 metals, its plasma frequencies missed the measured ones by 13% in the median and were mostly too high, most of all in the magnets Fe and FeSn, at 1.7 and 2.6 times the measured."}, "notes": ["BoltzTraP2 interpolated the bands from 140 irreducible k-points. The sums over the Fermi surface are at 300 K, without spin–orbit coupling. The plasma frequency is Drude's, unscreened. All electrons are taken to have one mean free path λ, which isn't calculated. Correlations that make electrons heavier are left out."], "structure": {"cell": {"a": 5.666}, "sites": [["Na", "2a", 0, 0, 0], ["Pd", "6c", 0.25, 0, 0.5], ["O", "8e", 0.25, 0.25, 0.25]], "relaxed_in": "r²SCAN", "starting_structure": "a calculated one from the Materials Project"}, "values": {"plasma_frequency_eV": 2.96, "rms_fermi_velocity_1e5_m_per_s": 3.52, "resistivity_times_mean_free_path_1e-16_ohm_m2": 21.0}, "ground_state": {"method": "r²SCAN", "program": "dft", "energy_above_hull_meV_per_atom": 0, "magnetic_order": "none"}, "notes_on_the_results": {"notes": ["On their own k-mesh, these sums have 0.31 states per eV and atom at the Fermi level."]}, "run_times": {"this_property": ["r²SCAN single point with band energies, 2 runs (16 atoms, 256 k-points): 15 s (bands at 28 k-points) and 17 s (bands at 55 k-points) on 4 vCPUs (AMD EPYC).", "r²SCAN single point with band energies, 3 runs (16 atoms, 256 k-points): from 10 s (bands at 140 k-points) to 21 s (bands at 320 k-points) on 16 vCPUs (AMD EPYC), summing to 51 s.", "BoltzTraP2, band interpolation and Boltzmann transport, 3 runs (16 atoms, 6 bands): from 4 s (28 irreducible k-points) to 4 s (140 irreducible k-points) on 4 vCPUs (AMD EPYC), summing to 12 s.", "Together these used 17 vCPU-minutes."]}}